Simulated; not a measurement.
{"series": "A metal's adatom takes a ligand from the terrace and desorbs (the metal and its face: Ru on RuAl(110); the element that it takes: F; the atoms of that element that it already has: 2; its other ligands, which are O atoms: 0)", "what_changes": "the atoms of that element on the cell's terrace", "about": "These values are gathered from the members' own records, and the series may have further members that aren't given here. A pair of members is compared in the methods that have both. The methods disagree on it if two put it in opposite orders, each by more than any stated margin, and it's otherwise too close to tell if one is within that margin. Signs are counted likewise. A percentage is null where the mean size is within the margin. Agreement between methods doesn't show that they're right.", "quantities": [{"quantity": "the barrier to the ligand's uptake, from the lowest earlier minimum, in eV", "methods_and_checks": ["Plane-wave PAW DFT on slabs in the DFT code, with no zero-point terms. A learned potential proposed the structures, r²SCAN+rVV10 converged them, and any other method is a single point on those. This sort of step hasn't been checked against measurements. In a related check of 14 measured bonds of H, O, Cl and I atoms to metals, r²SCAN+rVV10 overbound by a mean 12% (28% in the four with a halogen), where RPBE erred by 5%. RPBE has no dispersion term, so can put a state that dispersion binds, as it does a large adsorbed molecule, far too high. The methods' agreement is therefore also counted without it. Each member's path starts from just one arrangement. So a difference of several tenths of an eV, or as much as a barrier itself, may only reflect the side from which the ligand comes, or a missed path."], "members": [{"member": "1", "note": "Its own record lists a doubt. The barrier counts from before a move of 1.6 Å to the path's start, whose own saddle wasn't located. Its path ends 0.60 eV above the lowest adsorbed product found. ", "r²SCAN+rVV10": 0.95, "rev-vdW-DF2": 0.9, "RPBE": 0.86}, {"member": "4", "note": "Its own record lists a doubt. The barrier counts from before a move of 1.9 Å to the path's start, whose own saddle wasn't located. Its path ends 0.72 eV above the lowest adsorbed product found. ", "r²SCAN+rVV10": 1.11, "rev-vdW-DF2": 1.02, "RPBE": 0.91}], "agreement": {"margin": 0.03, "all methods but RPBE": {"on_each_member's_sign": {"agree": 2, "disagree": 0}, "on_each_pair's_order": {"agree": 1, "disagree": 0}}, "all methods": {"on_each_member's_sign": {"agree": 2, "disagree": 0}, "on_each_pair's_order": {"agree": 1, "disagree": 0}}, "rev-vdW-DF2 against r²SCAN+rVV10": {"on_each_member's_sign": {"agree": 2, "disagree": 0}, "on_each_pair's_order": {"agree": 1, "disagree": 0}, "mean_difference": -0.07, "mean_absolute_difference_as_percent_of_the_mean_size": 6.8, "mean_absolute_difference_in_changes_between_members_as_percent_of_their_mean_size": 25.0}, "RPBE against r²SCAN+rVV10": {"on_each_member's_sign": {"agree": 2, "disagree": 0}, "on_each_pair's_order": {"agree": 1, "disagree": 0}, "mean_difference": -0.145, "mean_absolute_difference_as_percent_of_the_mean_size": 14.1, "mean_absolute_difference_in_changes_between_members_as_percent_of_their_mean_size": 68.8}}}, {"quantity": "the reaction energy of the ligand's uptake, to the lowest adsorbed product found, in eV", "methods_and_checks": ["Plane-wave PAW DFT on slabs in the DFT code, with no zero-point terms. A learned potential proposed the structures, r²SCAN+rVV10 converged them, and any other method is a single point on those. This sort of step hasn't been checked against measurements. In a related check of 14 measured bonds of H, O, Cl and I atoms to metals, r²SCAN+rVV10 overbound by a mean 12% (28% in the four with a halogen), where RPBE erred by 5%. RPBE has no dispersion term, so can put a state that dispersion binds, as it does a large adsorbed molecule, far too high. The methods' agreement is therefore also counted without it."], "members": [{"member": "1", "note": "Its own record lists a doubt.", "r²SCAN+rVV10": 0.21, "rev-vdW-DF2": 0.12, "RPBE": -0.06}, {"member": "4", "note": "Its own record lists a doubt.", "r²SCAN+rVV10": 0.21, "rev-vdW-DF2": 0.08, "RPBE": -0.09}], "agreement": {"margin": 0.03, "all methods but RPBE": {"on_each_member's_sign": {"agree": 2, "disagree": 0}, "on_each_pair's_order": {"agree": 0, "disagree": 0, "too_close_to_tell": 1}}, "all methods": {"on_each_member's_sign": {"agree": 0, "disagree": 2}, "on_each_pair's_order": {"agree": 0, "disagree": 0, "too_close_to_tell": 1}}, "rev-vdW-DF2 against r²SCAN+rVV10": {"on_each_member's_sign": {"agree": 2, "disagree": 0}, "on_each_pair's_order": {"agree": 0, "disagree": 0, "too_close_to_tell": 1}, "mean_difference": -0.11, "mean_absolute_difference_as_percent_of_the_mean_size": 52.4, "mean_absolute_difference_in_changes_between_members_as_percent_of_their_mean_size": null}, "RPBE against r²SCAN+rVV10": {"on_each_member's_sign": {"agree": 0, "disagree": 2}, "on_each_pair's_order": {"agree": 0, "disagree": 0, "too_close_to_tell": 1}, "mean_difference": -0.285, "mean_absolute_difference_as_percent_of_the_mean_size": 135.7, "mean_absolute_difference_in_changes_between_members_as_percent_of_their_mean_size": null}}}, {"quantity": "the desorption energy of the lowest adsorbed product found, in eV", "methods_and_checks": ["Plane-wave PAW DFT on slabs in the DFT code, with no zero-point terms. A learned potential proposed the structures, r²SCAN+rVV10 converged them, and any other method is a single point on those. This sort of step hasn't been checked against measurements. In a related check of 14 measured bonds of H, O, Cl and I atoms to metals, r²SCAN+rVV10 overbound by a mean 12% (28% in the four with a halogen), where RPBE erred by 5%. RPBE has no dispersion term, so can put a state that dispersion binds, as it does a large adsorbed molecule, far too high. The methods' agreement is therefore also counted without it."], "members": [{"member": "1", "note": "Its own record lists a doubt.", "r²SCAN+rVV10": 5.19, "rev-vdW-DF2": 5.32, "RPBE": 3.95}, {"member": "4", "note": "Its own record lists a doubt.", "r²SCAN+rVV10": 5.2, "rev-vdW-DF2": 5.26, "RPBE": 3.83}], "agreement": {"margin": 0.03, "all methods but RPBE": {"on_each_member's_sign": {"agree": 2, "disagree": 0}, "on_each_pair's_order": {"agree": 0, "disagree": 0, "too_close_to_tell": 1}}, "all methods": {"on_each_member's_sign": {"agree": 2, "disagree": 0}, "on_each_pair's_order": {"agree": 0, "disagree": 0, "too_close_to_tell": 1}}, "rev-vdW-DF2 against r²SCAN+rVV10": {"on_each_member's_sign": {"agree": 2, "disagree": 0}, "on_each_pair's_order": {"agree": 0, "disagree": 0, "too_close_to_tell": 1}, "mean_difference": 0.095, "mean_absolute_difference_as_percent_of_the_mean_size": 1.8, "mean_absolute_difference_in_changes_between_members_as_percent_of_their_mean_size": null}, "RPBE against r²SCAN+rVV10": {"on_each_member's_sign": {"agree": 2, "disagree": 0}, "on_each_pair's_order": {"agree": 0, "disagree": 0, "too_close_to_tell": 1}, "mean_difference": -1.31, "mean_absolute_difference_as_percent_of_the_mean_size": 25.1, "mean_absolute_difference_in_changes_between_members_as_percent_of_their_mean_size": null}}}, {"quantity": "the reaction energy, to the product in the gas, in eV", "methods_and_checks": ["Plane-wave PAW DFT on slabs in the DFT code, with no zero-point terms. A learned potential proposed the structures, r²SCAN+rVV10 converged them, and any other method is a single point on those. This sort of step hasn't been checked against measurements. In a related check of 14 measured bonds of H, O, Cl and I atoms to metals, r²SCAN+rVV10 overbound by a mean 12% (28% in the four with a halogen), where RPBE erred by 5%. RPBE has no dispersion term, so can put a state that dispersion binds, as it does a large adsorbed molecule, far too high. The methods' agreement is therefore also counted without it."], "members": [{"member": "1", "note": "Its own record lists a doubt.", "r²SCAN+rVV10": 5.4, "rev-vdW-DF2": 5.43, "RPBE": 3.9}, {"member": "4", "note": "Its own record lists a doubt.", "r²SCAN+rVV10": 5.42, "rev-vdW-DF2": 5.34, "RPBE": 3.74}], "agreement": {"margin": 0.03, "all methods but RPBE": {"on_each_member's_sign": {"agree": 2, "disagree": 0}, "on_each_pair's_order": {"agree": 0, "disagree": 0, "too_close_to_tell": 1}}, "all methods": {"on_each_member's_sign": {"agree": 2, "disagree": 0}, "on_each_pair's_order": {"agree": 0, "disagree": 0, "too_close_to_tell": 1}}, "rev-vdW-DF2 against r²SCAN+rVV10": {"on_each_member's_sign": {"agree": 2, "disagree": 0}, "on_each_pair's_order": {"agree": 0, "disagree": 0, "too_close_to_tell": 1}, "mean_difference": -0.025, "mean_absolute_difference_as_percent_of_the_mean_size": 1.0, "mean_absolute_difference_in_changes_between_members_as_percent_of_their_mean_size": null}, "RPBE against r²SCAN+rVV10": {"on_each_member's_sign": {"agree": 2, "disagree": 0}, "on_each_pair's_order": {"agree": 0, "disagree": 0, "too_close_to_tell": 1}, "mean_difference": -1.59, "mean_absolute_difference_as_percent_of_the_mean_size": 29.4, "mean_absolute_difference_in_changes_between_members_as_percent_of_their_mean_size": null}}}]}